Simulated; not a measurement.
{"formula": "Ba5SrTe6", "space_group": "C2/m", "property": "large polarons", "method": {"name": "r²SCAN+rVV10, by Fröhlich's model and Feynman's solution of it, from the band masses, the Born charges and the vibrations at Γ, with the response to a field in r²SCAN", "program": "dft", "known_error": "In our tests on six simple semiconductors and halides, the electrons' coupling lay within 20% of the value that follows from measurements in five (listed by Devreese, arXiv:cond-mat/0004497) and was half of it in CuCl (whose measured phonon we took from memory), and holes, edges of d or f bands and compounds of Pb, Bi or Po weren't tested."}, "notes": ["Spin–orbit coupling is left out. Where an edge is made of the levels of Te, other than s levels, it can change that carrier's mass severalfold, and the other values change with the mass.", "Masses are in electron masses, at the polar phonons' energy from each band edge, and α is the Fröhlich coupling. The model leaves out short-range forces, which can trap a carrier whatever its α.", "Here k is in the reciprocal vectors of the cell that is given.", "The remaining notes are on the crystal's structure and ground state.", "The gap in r²SCAN+rVV10 is typically 20 to 30% too narrow, by our tests.", "With spin–orbit coupling a gap in r²SCAN+rVV10 is usually too narrow, so it needn't be nearer the real one than the gap without."], "structure": {"cell": {"a": 8.526, "b": 14.764, "c": 8.524, "beta": 109.49}, "sites": [["Ba", "2a", 0, 0, 0], ["Ba", "4g", 0, 0.3319, 0], ["Ba", "4h", 0, 0.1662, 0.5], ["Sr", "2d", 0, 0.5, 0.5], ["Te", "4i", 0.2563, 0, 0.7464], ["Te", "8j", 0.2447, 0.337, 0.7453]], "relaxed_in": "r²SCAN+rVV10", "starting_structure": "a calculated one from the Alexandria database"}, "values": {"electron_frohlich_coupling": null, "electron_polaron_binding_meV": null, "electron_polaron_mass_m_e": null, "hole_frohlich_coupling": 2.03, "hole_polaron_binding_meV": 37, "hole_polaron_mass_m_e": 0.95, "mean_longitudinal_polar_phonon_meV": 18}, "ground_state": {"method": "r²SCAN+rVV10", "program": "dft", "energy_above_hull_meV_per_atom": 6, "magnetic_order": "none"}, "notes_on_the_results": {"notes": ["ε∞ is 5.38 and ε₀ is 11.1, and 1/ε∞ − 1/ε₀, as a mean over directions, is 0.0954. The longitudinal polar modes that screen most lie at about 18 meV.", "Electrons, at the zone-boundary point k = (0.5, 0.5, −0.5): the conductivity mass is 0.37, and α uses ⟨√m⟩² = 0.41. Summed over the polar modes, α is 1.70, and with a mean phonon of 18 meV the length √(ħ/2mω) is 22.8 Å. The polaron is bound by 30.9 meV, and its mass is 0.53. With the band's anisotropy, the coupling is taken to add to the polaron's mass as α = 1.92 would in a round band. By direction and band, the masses run from about 0.27 to 1.2 or more, so one mass stands for them only roughly. None of these numbers for the electrons counts as a value, since in r²SCAN+rVV10 another valley at a point near the zone-boundary point k = (0, 1, 0), or a flat stretch of the band, lies within 0.05 eV of their edge, and the model leaves that out.", "Holes, at Γ: the conductivity mass is 0.64, and α uses ⟨√m⟩² = 0.59, over 3 bands. Summed over the polar modes, α is 2.03, and with a mean phonon of 18 meV the length √(ħ/2mω) is 19.0 Å. The polaron is bound by 37.1 meV, and its mass is 0.95. The bands' mixing, which is left out, would make the polaron heavier. By direction and band, the masses run from about 0.19 to 1.2 or more, so one mass stands for them only roughly."]}, "run_times": {"this_property": ["r²SCAN+rVV10 finite-difference Γ-point phonons with their ground state (12 atoms, 36 k-points): 72 s on 16 vCPUs (AMD EPYC).", "r²SCAN DFPT permittivity and Born charges with their ground state (12 atoms, 36 k-points, further k-points of its own for the field's response): 47 s on 16 vCPUs (AMD EPYC).", "r²SCAN+rVV10 single point with band energies, 3 runs (12 atoms, 3×3×3 k-mesh): from 10 s (bands at 22 k-points) to 30 s (bands at 189 k-points) on 16 vCPUs (AMD EPYC), summing to 62 s.", "r²SCAN+rVV10 single point with band energies (12 atoms, 3×3×3 k-mesh, bands at 5 k-points): 13 s on 4 vCPUs (AMD EPYC).", "Together these used 49 vCPU-minutes."]}}